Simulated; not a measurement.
{"formula": "CaLaPd5P2", "space_group": "P4/mmm", "property": "electric field gradients and quadrupole couplings", "method": {"name": "r²SCAN", "program": "dft", "known_error": "In our tests on 74 crystals, 83 quadrupole couplings of various elements lay typically 10% from the measured ones, and within 25% four times in five, though small ones can be far off."}, "notes": ["The gradients are for atoms at rest. Vzz is the tensor's principal value of largest size. A coupling is the size of eQVzz/h, for the isotope's tabulated quadrupole moment Q (Stone, IAEA, INDC(NDS)-0833, 2021). A site's number counts its element's sites in the structure's order."], "caution": "Some of these results are doubtful; see the notes after them.", "structure": {"cell": {"a": 4.228, "c": 8.725}, "sites": [["Ca", "1a", 0, 0, 0], ["La", "1b", 0, 0, 0.5], ["Pd", "1c", 0.5, 0.5, 0], ["Pd", "4i", 0, 0.5, 0.2325], ["P", "2h", 0.5, 0.5, 0.3674]], "relaxed_in": "r²SCAN", "starting_structure": "a calculated one from the Alexandria database"}, "values": {"sites": {"Ca": {"Vzz_1e21_V_per_m2": 0.68, "asymmetry": 0.0, "isotope": "43Ca", "quadrupole_coupling_size_MHz": 0.668, "highest_NQR_line_MHz": 0.143}, "La": {"Vzz_1e21_V_per_m2": -5.59, "asymmetry": 0.0, "Vzz_axis": "along c", "isotope": "139La", "quadrupole_coupling_size_MHz": 27.9, "highest_NQR_line_MHz": 5.97}, "Pd1": {"Vzz_1e21_V_per_m2": null}, "Pd2": {"Vzz_1e21_V_per_m2": null}, "P": {"Vzz_1e21_V_per_m2": 7.68, "asymmetry": 0.0}}}, "ground_state": {"method": "r²SCAN", "program": "dft", "energy_above_hull_meV_per_atom": 66, "magnetic_order": "none"}, "notes_on_the_results": {"notes": ["In 10²¹ V/m², Vzz comes out as −2.47 (asymmetry 0.00) at Pd1 and −5.44 (asymmetry 0.34) at Pd2. That isn't given as a value, since it's what is left of large parts that cancel, on which our codes have disagreed.", "At Ca and P, a coarser mesh of k-points may change the gradient by up to a quarter, or by 0.04 × 10²¹ V/m² where it is small."]}, "run_times": {"this_property": ["r²SCAN single point with electric field gradients (9 atoms, 2,560 k-points): 21 s on 16 vCPUs (AMD EPYC).", "r²SCAN single point with electric field gradients (9 atoms, 1,210 k-points): 31 s on 4 vCPUs (AMD EPYC).", "Together these used 7.7 vCPU-minutes."]}}